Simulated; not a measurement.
{"step": "CH3CHC* → CH2CHC* + H*", "face": "NiSi(010)", "about": "Part of a network of reactions for the thermal atomic layer deposition of NiSi on itself. The slab was cut from the crystal at rev-vdW-DF2's lattice (a = 5.156, b = 3.364, c = 5.600 Å), and is 6.7 Å thick, with its lowest 40% of atoms held and Ni and Si outermost. In rev-vdW-DF2 its surface energy is 16% above that of the lowest face that was tried, (111), at chemical potentials midway between those of the film's equilibria with its two neighbouring solids. In rev-vdW-DF2's tests of this slab with Cl, CO and an adatom, a finer k-mesh than the energies' moved an energy of adsorption by up to 0.01 eV (0.9%), a wider cell (where the site was the same) by 0.05 eV (3.9%), and more held layers by 0.03 eV (2.3%), where the percentages are of those energies' mean size. Large adsorbates in the wide cell also shift the top atoms sideways, by up to 0.5 Å, which those tests don't cover. ", "method": "Plane-wave PAW DFT in our DFT code. rev-vdW-DF2 made the structures and vibrations, from starts that learned potentials proposed, and r²SCAN+rVV10, optB88-vdW and RPBE are single points on those structures. optB88-vdW is close kin to rev-vdW-DF2, so their agreement shows little, and RPBE has no dispersion, so it binds large fragments too weakly. A star marks what is adsorbed. Each fragment is alone in its cell on a clean face, where a film that grows is crowded and rough. Energies are electronic, with no zero-point energy unless they say so. The slab is Ni40Si40, with its lowest 32 atoms held, in a cell of 1.16 nm² by 25 Å, with a dipole correction. Its k-mesh is 2×2 shifted for structures and 3×3 shifted for energies, which are extrapolated from a Gaussian smearing of 0.2 eV. Each energy had a search for lower electronic states. rev-vdW-DF2's also tested for a magnet, and the other methods have spin only where it found one. Wavenumbers are with the slab held still, so by the reduced mass the stretch of a bond to one of its atoms is too low, by up to about half where that atom is much the lighter. Reactants and products are each at their lowest found, and apart, from runs that aren't among those timed here. Atoms count as bonded within 1.22 times the sum of their covalent radii plus 0.1 Å, and hollows of different stacking aren't told apart.", "search": "The learned potential PET-MAD began 18 scans and 40 guesses with the bonds half made, and refined the lowest, which it also tried at 24 other places. Another learned potential climbed from 32 copies of the lowest tops. DFT tried 3 of the lowest paths, and a lower one may exist. Moves between sites and conformers are taken to be faster than the step. One calculator jumped between all these structures, which is the likely cause of any warning on its trajectory's energy.", "known_errors": ["Against 15 barriers of small molecules on Ru, Rh, Ir and NiAl, derived from measurements (three are those of functionals that match molecular beams, one of them RPBE), the mean absolute error was 0.41 eV (46% of the mean size) in rev-vdW-DF2, 0.50 (55%) in r²SCAN+rVV10, 0.35 (39%) in optB88-vdW and 0.16 (18%) in RPBE. On average rev-vdW-DF2 put the 7 from the gas 0.56 eV (77%) too low, the 5 splittings on the surface 0.29 eV (31%) too low and the 3 recombinations 0.28 eV (22%) too high. In rev-vdW-DF2, 29 differences between them of over 0.2 eV (0.87 on average) were 58% off, and 86% had the right sign. So rev-vdW-DF2 missed our pass mark (0.2 eV and 25%, with differences under 50% off and 85% right in sign). RPBE met it. Trends between faces are barely tested. No measured case had a halogen, a precursor or a large ligand, or was on Mo or a silicide.", "A random 162 steps were searched again on PET-MAD alone, about three times as hard and from another seed. In rev-vdW-DF2 its top was over 0.1 eV lower (about 14% of a typical barrier) in 24, and that much higher in 11. Only 10 of the lower ones were converged saddles that lead to the products, and those were at most 0.5 eV lower.", "As a test of the program alone, VASP made r²SCAN+rVV10 single points on the same structures for 1099 steps of smaller fragments without spin. Its barriers differed from our DFT code's by a mean 0.004 eV (0.6% of their mean size), and by at most 0.03."], "outcome": "The top is a saddle that was converged on DFT's forces, with a negative curvature along its mode. DFT relaxations from its two sides gave the structures before and after it. Those could stop at 0.05 eV/Å, so either may be a shelf and no true minimum.", "top_above_the_reactants_eV": {"rev-vdW-DF2": 0.89, "r²SCAN+rVV10": 0.9, "optB88-vdW": 0.96, "RPBE": 1.05, "range": "0.16 eV, 17% of their mean size (0.07 eV without RPBE)"}, "reaction_energy_eV": {"rev-vdW-DF2": -0.23, "r²SCAN+rVV10": -0.41, "optB88-vdW": -0.21, "RPBE": -0.02, "range": "0.39 eV, 179% of their mean size (0.20 eV without RPBE)", "signs": "too near zero to tell"}, "rates": {"about": "By transition-state theory, at kT/h over the highest in free energy of the top and the two sides, with no tunnelling, diffusion or count of equivalent paths. Where two fragments meet, a constant is per site, and is to be multiplied by both coverages. The adsorbate's atoms vibrate harmonically on a rigid slab, with imaginary modes and those under 50 cm⁻¹ raised to that, which understates the entropy of what is loosely bound.", "°C": [200, 300, 400], "forward": {"rev-vdW-DF2_zero_point_change_to_the_top_eV": -0.14, "rev-vdW-DF2_prefactor_over_the_top_at_300_°C_per_s": "2.0e+12", "log10_rate_constant_per_s": {"rev-vdW-DF2": [4.3, 5.7, 6.8], "r²SCAN+rVV10": [4.2, 5.6, 6.6], "optB88-vdW": [3.6, 5.1, 6.2], "RPBE": [2.6, 4.3, 5.5], "range": [1.7, 1.4, 1.3], "range_without_RPBE": [0.7, 0.6, 0.6]}}, "backward": {"rev-vdW-DF2_zero_point_change_to_the_top_eV": -0.04, "rev-vdW-DF2_prefactor_over_the_top_at_300_°C_per_s": "1.1e+13", "log10_rate_constant_per_s": {"rev-vdW-DF2": [1.5, 3.6, 5.0], "r²SCAN+rVV10": [-0.6, 1.8, 3.5], "optB88-vdW": [1.0, 3.1, 4.6], "RPBE": [1.9, 3.9, 5.3], "range": [2.5, 2.1, 1.8], "range_without_RPBE": [2.1, 1.8, 1.5]}}}, "in_rev-vdW-DF2": {"apart": {"CH3CHC*": "C to 1 Ni and 2 Si; C to 1 Ni", "CH2CHC*": "C to 1 Ni and 2 Si; C to 1 Ni; C to 1 Si", "H*": "H to 1 Si"}, "along_the_path": {"before": {"eV_against_the_top_on_the_structures_mesh": -0.93, "parting_C4–H7_Å": 1.1, "bonded": "C to 1 Ni and 2 Si; C to 1 Ni"}, "top": {"eV_against_the_top_on_the_structures_mesh": 0.0, "parting_C4–H7_Å": 1.6, "bonded": "C to 2 Si; C to 1 Ni (×2); H to 2 Ni"}, "after": {"eV_against_the_top_on_the_structures_mesh": -0.19, "parting_C4–H7_Å": 2.33, "bonded": "C to 2 Si; C to 1 Ni (×2); H to 2 Ni"}}, "at_the_top": {"bonds_to_the_slab_Å": {"C1–Si(s)": [1.9, 1.9], "C2–Ni(s)": [2.05], "C4–Ni(s)": [2.17], "H7–Ni(s)": [1.61, 1.81]}, "own_bonds_Å": {"C1–C2": 1.43, "C2–H3": 1.1, "C2–C4": 1.44, "C4–H5": 1.09, "C4–H6": 1.09}, "bader_charge_e": -1.51, "bader_charges_e": {"C1": -1.4, "C2": -0.09, "H3": 0.05, "C4": -0.1, "H5": 0.06, "H6": 0.06, "H7": -0.09}, "work_function_eV": {"clean": 5.01, "with_it": 4.5}, "d_band_centre_of_the_bonded_atoms_when_clean_eV": -1.77, "largest_move_of_a_slab_atom_Å": 0.46, "wavenumbers_cm-1": "806i 173 236 284 333 419 498 543 708 816 910 971 1071 1140 1185 1356 1431 1488 3010 3013 3102", "structure_Å": "C1 0.00 0.00 0.85; C2 0.96 0.60 1.73; H3 0.87 1.66 1.99; C4 2.02 -0.16 2.32; H5 1.79 -1.18 2.67; H6 2.75 0.37 2.94; H7 2.77 -0.95 1.15; Si(s) 0.33 -1.73 0.14; Si(s) -1.37 1.03 0.03; Ni(s) 2.30 0.27 0.22; Ni(s) 2.64 -2.26 -0.10"}}, "run_times": ["a search for a fragment's poses with the learned potential PET-MAD (87 atoms): 402 s on 16 vCPUs (Intel Xeon).", "a search for a step's saddles with the learned potential PET-MAD (87 atoms): 1,228 s on 16 vCPUs (Intel Xeon).", "rev-vdW-DF2 search for a saddle and its ends in our DFT code, with the learned potential PET-MAD choosing the steps, 2 runs (87 atoms): 393 to 702 s each on 16 vCPUs (AMD EPYC).", "rev-vdW-DF2 relaxation of a slab in our DFT code (80 atoms): 40 s on 16 vCPUs (Intel Xeon).", "rev-vdW-DF2 single point on a slab in our DFT code, with a search for lower electronic states, 3 runs (80 to 87 atoms): 38 to 545 s each on 16 vCPUs (Intel Xeon).", "r²SCAN+rVV10 single point on a slab in our DFT code, with a search for lower electronic states, 2 runs (80 to 87 atoms): 477 to 540 s each on 16 vCPUs (Intel Xeon).", "optB88-vdW single point on a slab in our DFT code, with a search for lower electronic states, 2 runs (80 to 87 atoms): 35 to 43 s each on 16 vCPUs (AMD EPYC).", "RPBE single point on a slab in our DFT code, with a search for lower electronic states, 2 runs (80 to 87 atoms): 28 to 85 s each on 16 vCPUs (AMD EPYC, Intel Xeon).", "searches for saddles and their ends with a learned potential, and not DFT (87 atoms): 15 s on one shared H100.", "rev-vdW-DF2 force constants of an adsorbate by finite differences in our DFT code, 2 runs (87 atoms): 316 to 656 s each on 16 vCPUs (AMD EPYC, Intel Xeon)."]}